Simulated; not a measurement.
{"formula": "La2IrPdSi4", "space_group": "Amm2", "property": "Bader charges", "method": {"name": "r²SCAN, with Bader's analysis of the density", "program": "our DFT code", "known_error": "In our tests on over 100 crystals, our DFT code's and VASP's mean charges of an element differed by 0.01 e in the median, and by about 0.3 e at most, in perchlorates, where our DFT code's match a calculation with all the electrons."}, "notes": ["Sites are numbered by element in the order of the structure's list, and are given only where an element's atoms differ by 0.05 e or more.", "A Bader charge is not an oxidation state: in a salt it's usually smaller, and in an alloy it also counts how the atoms share the space.", "Our own script averages the atoms' charges, and gives any maximum of the density on a bond between two like atoms of a non-metal or metalloid to those atoms.", "Electrons between the atoms, as in an electride, count as an atom's unless the density has a maximum there.", "The values leave out spin–orbit coupling."], "structure": {"cell": {"a": 4.245, "b": 4.349, "c": 16.968}, "sites": [["La", "2a", 0, 0, 0], ["La", "2b", 0.5, 0, 0.2122], ["Ir", "2a", 0, 0, 0.7879], ["Pd", "2b", 0.5, 0, 0.4276], ["Si", "2a", 0, 0, 0.3542], ["Si", "2a", 0, 0, 0.6476], ["Si", "2b", 0.5, 0, 0.5714], ["Si", "2b", 0.5, 0, 0.8552]], "relaxed_in": "r²SCAN", "starting_structure": "a calculated one from the Open Quantum Materials Database"}, "values": {"mean_charges_e": {"La": 1.54, "Ir": -2.02, "Pd": -1.18, "Si": 0.03}, "charges_of_unlike_sites_e": {"Si1": 0.55, "Si2": -0.39, "Si3": -0.67, "Si4": 0.62}, "mean_basin_volumes_Å3": {"La": 21.2, "Ir": 24.2, "Pd": 20.6, "Si": 17.4}}, "ground_state": {"method": "r²SCAN", "program": "our DFT code", "energy_above_hull_meV_per_atom": 17, "magnetic_order": "none"}, "run_times": {"this_property": ["Our DFT code, r²SCAN single point with Bader charges (8 atoms, 540 k-points): 36 s on 4 vCPUs (AMD EPYC)."]}}